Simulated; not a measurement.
{"formula": "Rb2Li2P2Se6", "space_group": "C2/m", "property": "refractive index and optical absorption", "method": {"name": "r²SCAN+rVV10 by independent particles, moved to HSE06's gap, without excitons, local fields, phonons or spin–orbit coupling", "program": "dft", "known_error": "In our tests on 54 crystals with direct gaps over 1.2 eV, it missed the refractive index measured below the gap by 3% on average, while Abbe numbers were about a quarter too high, and absorption near the edge was often only half the measured."}, "notes": ["Local fields, which are strong in a molecule or a molecular ion, would lower the index most along its bonds, and can halve the birefringence.", "The onsets share the error of HSE06's gap. In our tests on 150 semiconductors to which it gave 1 to 4 eV, HSE06 missed the measured gap by 0.3 eV on average, and was up to about 1 eV too narrow in ionic ones.", "The remaining notes are on the crystal's structure and ground state.", "The gap in r²SCAN+rVV10 is typically 20 to 30% too narrow, by our tests."], "structure": {"cell": {"a": 12.624, "b": 7.436, "c": 7.36, "beta": 97.92}, "sites": [["Rb", "4i", 0.159, 0, 0.3494], ["Li", "4g", 0, 0.3091, 0], ["P", "4i", 0.4799, 0, 0.345], ["Se", "4i", 0.369, 0, 0.7698], ["Se", "8j", 0.1079, 0.2519, 0.7315]], "relaxed_in": "r²SCAN+rVV10", "starting_structure": "a calculated one from the Alexandria database"}, "values": {"refractive_index_at_long_wavelengths": 2.16, "electronic_permittivity": 4.67, "refractive_index_at_589_nm": 2.28, "refractive_index_at_589_nm_by_polarisation": {"nearly perpendicular to the ab plane": 2.15, "at 7° from a": 2.29, "along b": 2.4}, "birefringence_at_long_wavelengths": 0.196, "birefringence_at_589_nm": 0.25, "abbe_number": null, "onset_of_direct_absorption_at_1_per_μm_eV": 2.86, "onset_above_band_gap_eV": 0.59, "onset_of_direct_absorption_at_10_per_μm_eV": 3.63, "direct_absorption_at_589_nm_per_μm": 0, "efficiency_of_an_ideal_solar_cell_0.5_μm_thick_by_direct_absorption_percent": 7.7}, "ground_state": {"method": "r²SCAN+rVV10", "program": "dft", "energy_above_hull_meV_per_atom": 39, "magnetic_order": "none"}, "notes_on_the_results": {"notes": ["Every transition is moved up by 0.63 eV, which makes the least direct gap 2.31 eV, as in HSE06. The band gap in HSE06 is 2.27 eV, and without phonons nothing is absorbed between the two.", "The transition across r²SCAN+rVV10's least direct gap, at Γ, is weak: its Kane energy 2|p|²/m is 0.04 eV, as a mean over polarisations. The first transition at that point whose mean Kane energy is 1 eV or more lies 1.39 eV higher.", "Direct absorption that is under 1 per μm, but can still matter in a thick piece, begins at the least direct gap of 2.31 eV.", "Some polarisation reaches 1 per μm at 2.58 eV, and at 3.46 eV all of them do, a spread of 0.87 eV. The first polarisation lies along b and the last at 14° from c, 90° apart.", "Up to 9 eV, the mean ε₂, smoothed by 0.1 eV, has peaks of 4.8 at 4.9 eV and 6.7 at 8.3 eV.", "The mean index rises by 0.1135 from 656 to 486 nm, for an Abbe number of 11.3, which doesn't count, since the crystal absorbs at or near those wavelengths.", "Sunlight (AM1.5G) offers 9.5 mA/cm² above the band gap of 2.27 eV, of which a film 500 nm thick on a mirror, with no reflection at its front, absorbs 4.3. With only the radiative loss of a perfect absorber with that gap, a film's efficiency would be 7.7%."]}, "run_times": {"this_property": ["HSE06 single point with band energies (12 atoms, 30 k-points, bands at 5 k-points): 27 s on 16 vCPUs (Intel Xeon).", "r²SCAN+rVV10 single point with independent-particle optics (12 atoms, 50 k-points, 126 bands, k·p interpolation between the k-points): 1.8 min on 4 vCPUs (Intel Xeon).", "r²SCAN+rVV10 single point with independent-particle optics (12 atoms, 50 k-points, 1 k-point for the optics, 23 empty bands): 46 s on 4 vCPUs (Intel Xeon).", "Together these used 18 vCPU-minutes."]}}